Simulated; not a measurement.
{"formula": "Bi2GeO5", "space_group": "Pnma", "property": "vacancy", "of": {"defect": "Ge vacancy", "charge": 0}, "method": {"name": "r²SCAN supercell, relaxed in a fixed cell", "program": "dft", "known_error": "In 25 pure metals the vacancy's energy was 0.3 eV from the measured one on average and up to 1.1 eV off, and five vacancies other than O's in compounds with a gap were 0.2 to 1.1 eV too low; no alloy or metallic compound was checked, and of magnetic compounds only two oxides, whose O vacancies were 0.3 and 0.9 eV too high."}, "notes": ["Only the neutral defect was calculated, though in a crystal with a gap a charged one may cost less.", "The values leave out spin–orbit coupling.", "The remaining notes are on the crystal's structure and ground state.", "A real form can lie above another if it is made at high pressure or temperature. DFT can also misrank two forms, as r²SCAN puts rutile above anatase, and hcp Co above bcc.", "With spin–orbit coupling a gap in r²SCAN is usually too narrow, so it needn't be nearer the real one than the gap without."], "caution": "The crystal's structure or ground state is in some doubt; see the notes after the results.", "values": {"formation_energy_with_its_atom_put_in_its_element_eV": null, "element_as": null, "change_of_net_moment_muB": null}, "structure": {"cell": {"a": 11.172, "b": 3.924, "c": 10.954}, "sites": [["Bi", "4c", 0.0678, 0.25, 0.2123], ["Bi", "4c", 0.1425, 0.25, 0.5448], ["Ge", "4c", 0.2124, 0.25, 0.8569], ["O", "4c", 0.0091, 0.25, 0.3963], ["O", "4c", 0.0636, 0.25, 0.8098], ["O", "4c", 0.2549, 0.25, 0.0148], ["O", "4c", 0.2611, 0.25, 0.369], ["O", "4c", 0.3199, 0.25, 0.7363]], "relaxed_in": "r²SCAN", "starting_structure": "a calculated one from the Materials Project"}, "ground_state": {"method": "r²SCAN", "program": "dft", "energy_above_hull_meV_per_atom": 52, "magnetic_order": "none"}, "notes_on_the_results": {"notes": ["Its energy isn't settled. Of the 62 atoms over 5.2 Å away, it moves 6 by more than the 0.5 Å that is allowed. The largest such move is O's 0.79 Å, so the supercell may be too small for it, or the crystal unstable. The crystal itself has a lower form, into which the defect lets it relax. With the atom put back, the supercell of 96 atoms relaxes to 10 meV per atom under the crystal, or 0.94 eV in all. There O has moved furthest, by 0.74 Å, and to within 0.1 Å the space group is P1. In a supercell of 96 atoms that repeats every 11.0 Å, the calculation gave 7.61 eV for the vacancy, against Ge (space group Fd-3m). The vacancy is set against the supercell relaxed without it, which lies 0.94 eV under the undistorted crystal. A lone vacancy's energy in this crystal may be very different, so nothing here counts as a value. A learned potential (PET-OMat) finds the crystal itself ready to distort, as DFT does, so DFT started from the undistorted crystal. There was no general search for other minima, and one may be lower. Ten further starting structures for DFT had a new bond or two between the vacancy's anions, or one anion moved into the empty site. One of the first kind gave the lowest form. Its lead over the other forms may include the crystal's own gain.", "The remaining notes are on the crystal's structure and ground state.", "Another structure of this formula, one from the Materials Project in space group Cmc2_1, lies 44 meV per atom below the crystal.", "The ground state's band edges weren't searched for again with spin–orbit coupling, so its gap with that may be too wide.", "Without spin–orbit coupling, a wide gap in r²SCAN of an oxide of Bi is typically within about 10% of the measured edge of absorption."]}, "run_times": {"this_property": ["The learned potential PET-OMat, relaxations of a supercell with a vacancy (95 atoms, 1 defect position): 2.6 min on 16 vCPUs (AMD EPYC).", "r²SCAN relaxation in a fixed cell, 12 runs (4 k-points): from 53 s (96 atoms, 9 steps) to 5.3 min (95 atoms, 30 steps) on 16 vCPUs, summing to 24 min.", "r²SCAN single point, 25 runs: from 11 s (32 atoms, 81 k-points) to 2.1 min (95 atoms, 3×3×3 k-mesh) on 16 vCPUs (AMD EPYC), summing to 19 min.", "Together these used 12 vCPU-hours.", "Its runs, timed or not, include those on the perfect crystal, but not any shared ones behind its element's energy."]}}